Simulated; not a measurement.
{"fragment": "NH2", "formula": "H2N", "covered_by": "NH*, 8 in the cell, or 7.1 a nm²", "face": "Mo(110)", "about": "Part of a network of reactions for the thermal atomic layer deposition of Mo on itself. The slab was cut from the crystal at rev-vdW-DF2's lattice (a = 3.149 Å), and is 6.7 Å thick, with its lowest 50% of atoms held. In rev-vdW-DF2's tests of this slab with Cl, CO and an adatom, a finer k-mesh than the energies' moved an energy of adsorption by up to 0.03 eV (1.5%), a wider cell (where the site was the same) by 0.02 eV (0.8%), and more held layers by 0.02 eV (0.9%), where the percentages are of those energies' mean size. ", "method": "Plane-wave PAW DFT in our DFT code. rev-vdW-DF2 made the structures and vibrations, from starts that learned potentials proposed, and r²SCAN+rVV10, optB88-vdW and RPBE are single points on those structures. optB88-vdW is close kin to rev-vdW-DF2, so their agreement shows little. RPBE has no dispersion, so it binds large fragments too weakly, to the slab and to each other. A star marks what is adsorbed. Energies are electronic, with no zero-point energy unless they say so. PET-MAD ran with D3 dispersion. The slab is Mo64, with its lowest 32 atoms held, in a cell of 1.12 nm² by 22.5 Å, with a dipole correction. Its k-mesh is 2×2 shifted for structures and 3×3 for energies, which are extrapolated from a Gaussian smearing of 0.2 eV. Each energy had a search for lower electronic states. rev-vdW-DF2's also tested for a magnet, and the other methods have spin only where it found one. In a bond or a structure the slab's atoms are marked (s) and the layer's (l), and z is from the slab's highest atom under the layer alone. Atoms count as bonded within 1.22 times the sum of their covalent radii plus 0.1 Å, and hollows of different stacking aren't told apart. Wavenumbers are with the slab held still, so by the reduced mass the stretch of a bond to one of its atoms is too low, by up to about half where that atom is much the lighter. The layer is held still too, so the stretch of a heavy atom's bond to one of its light atoms can be several times too low. The layer's copies are spectators, and whatever the equation names is added to them. Every structure has that same count, which stay whole on the slab but are arranged anew, and its energy is taken against the layer alone, as its own search arranged it, which needn't be the lowest way. What is added can squeeze the spectators into the rest of a small cell, which can cost more than on a wide face at this coverage. Only a metal atom that is added, bare or in a complex, may bond to spectators, and not if one of its ligands is their like. Any other bond to one counts as another species, and so as another step. Whether such a layer would form, or last at a process's temperature, isn't tested here.", "the_layer_alone_in_rev-vdW-DF2": {"copies_by_their_bonds": {"N to 3 Mo": 6, "N to 4 Mo": 2}}, "known_errors": ["Against 9 binding energies of H, O and small molecules on Ru, Rh and Ir, derived from measurements, the mean absolute error was 0.33 eV (29% of the mean size) in rev-vdW-DF2, 0.49 (43%) in r²SCAN+rVV10, 0.33 (29%) in optB88-vdW and 0.29 (25%) in RPBE. In rev-vdW-DF2, all of them were too strong. RPBE's error is mostly that of NH₃ and two alkanes, which it binds too weakly or not at all. In rev-vdW-DF2, 7 differences between them of over 0.2 eV (0.61 on average) were 25% off, and 100% had the right sign. So rev-vdW-DF2 missed our pass mark (0.2 eV and 25%, with differences under 50% off and 85% right in sign). Trends between faces are barely tested. No measured case had a halogen, a precursor or a large ligand, or was on Mo or a compound.", "That check is of clean faces. Among spectators only two values were checked, water's binding among O on Ru and CO's barrier to burning among O on Rh (with 0.44 of a layer, against the measured 0.5), and the mean absolute error was 0.18 eV (20% of the mean size) in rev-vdW-DF2, 0.33 (37%) in r²SCAN+rVV10, 0.18 (21%) in optB88-vdW and 0.27 (30%) in RPBE. These are too few for a pass.", "A lower arrangement may exist. A fragment that is no step's reactant has seldom had such a start.", "Of 161 random states and tops on covered faces, a search twice as long from another seed found one lower by over 0.1 eV for 29 (18%), by 1.12 eV at most, and only a higher one for 25. It found one for 1 of the 2 that had none.", "In 14 random cases with no spin in the narrower cells, VASP's r²SCAN+rVV10 gave the saddles' heights over their two ends within 0.008 eV of this program's on average (1.0% of their mean size), and 0.04 eV at worst."], "search": "The learned potential PET-MAD relaxed 56 starts, and then 32 changes to the lowest. Some were set aside, as a spectator broke up (4 starts). Another learned potential relaxed the lowest again. DFT relaxed 4 of the proposed structures.", "reaction": "NH3(g) → NH2* + 0.5 H2(g)", "its_energy_eV": {"covered": {"rev-vdW-DF2": -1.02, "r²SCAN+rVV10": -1.07, "optB88-vdW": -1.04, "RPBE": -0.44, "range": "0.63 eV, 71% of their mean size (0.05 eV without RPBE)", "signs": "agree"}, "clean": {"rev-vdW-DF2": -1.24, "r²SCAN+rVV10": -1.3, "optB88-vdW": -1.27, "RPBE": -0.73}}, "rise_from_the_clean_face_eV": {"rev-vdW-DF2": 0.22, "r²SCAN+rVV10": 0.23, "optB88-vdW": 0.22, "RPBE": 0.29, "range": "0.07 eV, 29% of their mean size (0.01 eV without RPBE)", "signs": "agree"}, "in_rev-vdW-DF2": {"bonded": "N to 2 Mo", "bonded_on_the_clean_face": "N to 2 Mo", "bonds_to_the_slab_Å": {"N1–Mo(s)": [2.16, 2.16]}, "own_bonds_Å": {"N1–H2": 1.03, "N1–H3": 1.02}, "bader_charge_e": -0.5, "bader_charges_e": {"N1": -1.16, "H2": 0.33, "H3": 0.33}, "work_function_eV": {"the_layer_alone": 3.26, "with_it": 3.08}, "wavenumbers_cm-1": "182 341 480 631 657 683 1486 3310 3398", "to_the_nearest_spectators_Å": ["H2–N(l) 2.87", "N1–N(l) 2.92", "N1–N(l) 2.97"], "structure_Å": "N1 0.00 0.00 1.67; H2 0.04 0.84 2.26; H3 -0.05 -0.82 2.28; Mo(s) -1.31 0.11 -0.05; Mo(s) 1.31 -0.05 -0.05; N(l) -0.52 3.43 1.18; N(l) 2.51 1.31 0.99; N(l) -2.81 -0.81 1.12"}, "run_times": ["a search for a fragment's layers with the learned potential PET-MAD (100 atoms): 1,037 s on 16 vCPUs (AMD EPYC).", "anneals by molecular dynamics, and relaxations with a learned potential, and not DFT (80 atoms): 88 s on one shared H100.", "relaxations with a learned potential, and not DFT, 2 runs (80 to 83 atoms): 1 s each on one shared H100.", "rev-vdW-DF2 relaxation of a slab in our DFT code, 9 runs (80 to 83 atoms): 45 to 90 s each on 16 vCPUs (AMD EPYC).", "rev-vdW-DF2 single point on a slab in our DFT code, with a search for lower electronic states, 3 runs (80 to 83 atoms): 21 to 276 s each on 16 vCPUs (AMD EPYC).", "a search for a fragment's poses with the learned potential PET-MAD (67 atoms): 61 s on 16 vCPUs (AMD EPYC).", "a search for a fragment's poses among spectators with the learned potential PET-MAD (83 atoms): 167 s on 16 vCPUs (AMD EPYC).", "r²SCAN+rVV10 single point on a slab in our DFT code, with a search for lower electronic states, 2 runs (80 to 83 atoms): 115 to 154 s each on 16 vCPUs (AMD EPYC).", "optB88-vdW single point on a slab in our DFT code, with a search for lower electronic states, 2 runs (80 to 83 atoms): 39 to 40 s each on 16 vCPUs (AMD EPYC).", "RPBE single point on a slab in our DFT code, with a search for lower electronic states, 2 runs (80 to 83 atoms): 33 to 37 s each on 16 vCPUs (AMD EPYC).", "rev-vdW-DF2 force constants of an adsorbate by finite differences in our DFT code (83 atoms): 204 s on 16 vCPUs (AMD EPYC)."]}